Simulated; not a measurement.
{"material": "amorphous SiO₂/largely crystalline HfO₂ with an oxide layer of 75% Mg and 25% Ca", "family": "dipole layers between amorphous silica and largely crystalline hafnia", "design": {"dopant": "Mg", "codopant": "Ca", "share": 25}, "added_cations_1e14_per_cm2": {"Ca": 1.81, "Mg": 5.44}, "method": "Learned potentials made this structure. NEP89 quenched the two films, and PET-MAD relaxed them, and then, with every mass set to 25 u, melted the middle of the stack at 5000 K, held it at 3200 K for 4.5 ps, cooled it to 1400 K in 9 ps and then to 100 K, and relaxed it. r²SCAN at 500 eV (PAW, Γ point, dipole correction) then relaxed it for up to 12 steps, towards 0.12 eV/Å. Atoms tagged 0 stayed where the potentials put them, and those tagged 2 moved as one body. The undoped stacks' and crystalline oxides' values were calculated beforehand in the DFT code, with the same PAW files. A threshold shift is the vacuum step of a blank, which is the same stack with a layer of HfO₂, less this stack's.", "check_against_measurements": "This method missed its check: for six elements, differences between mean shifts were 0.32 V off, where 0.25 was allowed and predicting no change gives 0.44. That supports a large change's direction, and not its size. The other quantities are unchecked. No measured shift was compared for Ca.", "limits": "There is no silicon channel, gate metal or fixed charge, and the layer was put at the interface by hand. The potentials have no explicit long-range electrostatics. PET-MAD's energies favour large dipoles more than r²SCAN's do, so it probably exaggerates differences between layers. The slab's free faces can set its gap. The melt's height is fixed by an assumed volume for each oxide, which the added thickness mostly repeats.", "note": "This is one small glass. Its step scatters from glass to glass by 0.6 to 1.2 V, depending on the layer, so only the mean of many is a prediction. A state's shares are as the DFT code divides it among the atoms, and another division would give other shares.", "zero_of_the_shifts": "The blank only adds HfO₂ to HfO₂, which should shift nothing, yet its vacuum step lies 0.26 ± 0.05 V from that of the stack with no layer, for an unknown cause. So the zero of these shifts is unsure by about that much, and those from the blank were mostly more negative than the measured ones.", "threshold_shift_of_all_cells_V": {"mean": -0.391, "standard_error": 0.074, "cells": 128, "mean_from_the_stack_with_no_layer": -0.126}, "r2SCAN": {"vacuum_step_hafnia_less_silica_eV": -1.897, "slab_gap_eV": 3.678, "highest_filled_state_shares": {"O": 0.94, "Si": 0.04, "Hf": 0.0, "Mg": 0.02, "Ca": 0.0}, "lowest_empty_state_shares": {"O": 0.42, "Si": 0.0, "Hf": 0.58, "Mg": 0.0, "Ca": 0.0}, "threshold_shift_V": 0.12, "largest_force_left_eV_per_angstrom": 0.1, "dopants": {"Ca": {"effective_coordination_number": 5.93, "oxygen_bond_angstrom": 2.427, "share_of_its_oxygens_on_Si": 0.75, "share_of_its_oxygens_on_Hf": 0.67}, "Mg": {"effective_coordination_number": 4.13, "oxygen_bond_angstrom": 2.025, "share_of_its_oxygens_on_Si": 0.85, "share_of_its_oxygens_on_Hf": 0.2}}, "Si_O_Si_bridges": 36, "oxygens_on_one_Si": 24, "O_O_bonds": 0}, "structure_from_the_learned_potentials": {"cell_angstrom": [10.5, 10.5, 29.0], "elements": "O O Si O Si Si Si O O O O Si O O O O O O O Si O Si O Si O Si Si O O Si O Si O O O O O Si O O Si O Si Si O O Si O O O O Si Si O O O Si O Si O O O O O O O O Si O Si Si O O O O O Hf O O Hf Hf Hf O O Hf O O O O O Hf O O Hf Hf Hf Hf O O O O O Hf O Hf O O O Hf O O O O O O O Hf Hf Hf Hf Hf O Hf Hf O O O O O O Hf O O Hf O O O Hf O O Hf O O O Mg Mg O O O O O O Ca Mg Ca Mg Mg O O Mg", "tags": "1010111001001001011010101001001001000011101110100000010011100111011000101121211111112112222112121211112112212112222211111121211111112111122111111111111111111111", "positions_angstrom": [[0.751, 2.654, 12.469], [4.858, 1.587, 7.845], [4.875, 6.704, 9.713], [4.294, 5.002, 6.923], [9.481, 5.821, 15.709], [1.64, 1.47, 13.057], [0.682, 9.142, 12.896], [9.667, 4.363, 6.327], [8.791, 8.791, 8.471], [10.087, 0.507, 16.705], [9.619, 6.216, 7.991], [8.195, 3.984, 6.948], [3.853, 5.913, 10.677], [8.882, 0.385, 5.376], [7.023, 5.058, 6.592], [8.765, 3.135, 11.186], [2.601, 3.229, 6.111], [1.602, 1.464, 14.696], [4.344, 9.512, 12.01], [2.325, 1.642, 6.212], [0.863, 0.187, 12.297], [7.65, 1.052, 6.222], [10.076, 7.563, 10.324], [9.894, 7.629, 8.727], [7.211, 0.173, 15.18], [5.708, 5.776, 7.18], [1.197, 8.036, 6.451], [8.14, 5.845, 14.74], [0.794, 8.129, 8.049], [0.125, 5.529, 6.897], [9.793, 6.193, 12.639], [8.999, 10.402, 8.476], [2.305, 1.253, 7.815], [5.766, 1.008, 11.532], [0.942, 1.291, 5.469], [7.701, 0.554, 7.774], [5.988, 5.991, 8.767], [3.509, 1.893, 8.722], [5.71, 7.738, 10.63], [6.993, 8.58, 12.684], [4.255, 0.65, 11.526], [0.524, 9.231, 5.599], [5.535, 8.319, 12.115], [4.287, 6.052, 14.151], [0.824, 5.342, 10.823], [8.339, 3.732, 8.545], [5.557, 3.382, 14.874], [3.242, 3.494, 8.731], [4.696, 9.592, 7.288], [5.389, 7.23, 6.518], [7.774, 2.646, 6.169], [4.857, 0.524, 6.587], [4.173, 8.086, 7.196], [6.44, 3.856, 10.556], [3.883, 7.493, 8.689], [3.593, 0.827, 5.603], [7.937, 4.079, 10.1], [4.623, 7.341, 13.106], [9.898, 6.113, 11.055], [1.544, 5.079, 7.557], [6.196, 0.616, 5.688], [9.084, 2.192, 14.78], [3.512, 1.103, 10.139], [8.543, 5.565, 10.393], [0.556, 6.672, 5.83], [9.108, 0.27, 10.071], [1.356, 9.166, 14.364], [10.387, 0.167, 5.956], [2.803, 8.039, 6.335], [2.924, 4.26, 7.326], [7.823, 1.324, 14.244], [10.269, 0.291, 7.566], [5.197, 2.728, 20.029], [8.569, 1.158, 20.727], [6.18, 4.595, 21.8], [2.232, 6.699, 17.091], [1.906, 6.342, 22.777], [5.095, 6.349, 20.341], [0.709, 4.394, 19.316], [1.833, 6.164, 18.909], [6.05, 2.568, 17.995], [0.109, 2.391, 16.074], [5.369, 8.471, 17.503], [8.556, 8.123, 20.824], [9.591, 1.093, 22.555], [7.66, 9.781, 19.086], [2.17, 9.81, 17.101], [6.179, 1.095, 21.808], [8.377, 2.843, 22.902], [3.235, 8.093, 22.739], [7.068, 6.348, 21.182], [3.216, 1.186, 12.689], [2.826, 5.64, 13.588], [1.906, 9.839, 22.781], [4.162, 8.08, 20.892], [7.069, 2.844, 21.183], [1.9, 2.794, 19.004], [8.375, 6.337, 22.898], [10.33, 9.388, 18.701], [9.778, 2.828, 17.891], [7.959, 8.372, 16.941], [10.353, 6.645, 18.921], [9.592, 4.594, 22.542], [9.62, 8.904, 12.814], [6.695, 9.949, 17.044], [3.231, 1.091, 22.728], [0.154, 2.835, 21.839], [5.277, 4.771, 14.066], [7.069, 9.845, 21.186], [8.635, 4.657, 20.842], [2.66, 6.3, 20.894], [8.374, 9.839, 22.908], [0.153, 6.341, 21.842], [0.153, 9.839, 21.85], [6.178, 8.095, 21.809], [0.866, 4.588, 23.615], [4.144, 4.615, 20.866], [4.166, 1.043, 20.91], [3.543, 8.199, 16.84], [9.216, 4.643, 18.865], [3.33, 0.988, 16.027], [4.282, 2.432, 15.039], [9.591, 8.093, 22.551], [8.805, 7.937, 18.737], [3.233, 4.595, 22.727], [2.938, 8.145, 19.069], [3.156, 1.051, 19.118], [2.673, 9.832, 20.953], [5.021, 0.957, 17.231], [7.56, 6.352, 19.192], [2.285, 6.228, 11.777], [5.128, 9.825, 20.349], [0.865, 1.093, 23.624], [9.315, 0.796, 18.62], [10.099, 7.309, 15.55], [8.751, 5.535, 17.149], [3.24, 4.508, 18.985], [1.905, 2.84, 22.775], [0.864, 8.088, 23.622], [0.648, 1.208, 19.476], [1.775, 9.997, 19.084], [6.063, 3.794, 16.402], [7.462, 3.39, 19.178], [2.778, 2.841, 20.949], [8.229, 9.796, 11.704], [3.228, 8.992, 13.627], [1.787, 8.14, 12.141], [2.017, 2.349, 17.044], [10.41, 4.465, 15.454], [7.501, 1.295, 17.662], [8.251, 0.978, 12.712], [3.926, 9.668, 15.305], [9.541, 4.038, 13.307], [0.32, 9.141, 16.078], [6.616, 6.374, 16.698], [9.88, 1.559, 11.394], [8.67, 7.442, 13.686], [6.703, 2.598, 13.962], [4.479, 6.742, 15.588], [6.883, 2.456, 11.814]]}, "structure_after_r2SCAN": {"cell_angstrom": [10.5, 10.5, 29.0], "elements": "O O Si O Si Si Si O O O O Si O O O O O O O Si O Si O Si O Si Si O O Si O Si O O O O O Si O O Si O Si Si O O Si O O O O Si Si O O O Si O Si O O O O O O O O Si O Si Si O O O O O Hf O O Hf Hf Hf O O Hf O O O O O Hf O O Hf Hf Hf Hf O O O O O Hf O Hf O O O Hf O O O O O O O Hf Hf Hf Hf Hf O Hf Hf O O O O O O Hf O O Hf O O O Hf O O Hf O O O Mg Mg O O O O O O Ca Mg Ca Mg Mg O O Mg", "tags": "1010111001001001011010101001001001000011101110100000010011100111011000101121211111112112222112121211112112212112222211111121211111112111122111111111111111111111", "positions_angstrom": [[0.895, 2.697, 12.421], [4.858, 1.587, 7.845], [4.894, 6.725, 9.71], [4.294, 5.002, 6.923], [9.711, 5.907, 15.658], [1.789, 1.518, 13.017], [0.811, 9.198, 12.881], [9.667, 4.363, 6.327], [8.791, 8.791, 8.471], [10.35, 0.603, 16.69], [9.619, 6.216, 7.991], [8.195, 3.984, 6.948], [3.894, 5.943, 10.707], [8.882, 0.385, 5.376], [7.023, 5.058, 6.592], [8.879, 3.146, 11.146], [2.601, 3.229, 6.111], [1.798, 1.543, 14.657], [4.444, 9.538, 11.976], [2.325, 1.642, 6.212], [1.006, 0.232, 12.26], [7.65, 1.052, 6.222], [10.105, 7.582, 10.321], [9.894, 7.629, 8.727], [7.427, 0.254, 15.179], [5.708, 5.776, 7.18], [1.197, 8.036, 6.451], [8.309, 5.952, 14.774], [0.794, 8.129, 8.049], [0.125, 5.529, 6.897], [9.893, 6.222, 12.634], [8.999, 10.402, 8.476], [2.305, 1.253, 7.815], [5.877, 1.012, 11.462], [0.942, 1.291, 5.469], [7.701, 0.554, 7.774], [5.988, 5.991, 8.767], [3.509, 1.893, 8.722], [5.767, 7.756, 10.596], [7.098, 8.6, 12.639], [4.362, 0.666, 11.486], [0.524, 9.231, 5.599], [5.632, 8.347, 12.077], [4.447, 6.103, 14.144], [0.895, 5.358, 10.816], [8.339, 3.732, 8.545], [5.774, 3.474, 14.84], [3.242, 3.494, 8.731], [4.696, 9.592, 7.288], [5.389, 7.23, 6.518], [7.774, 2.646, 6.169], [4.857, 0.524, 6.587], [4.173, 8.086, 7.196], [6.519, 3.87, 10.611], [3.883, 7.493, 8.689], [3.593, 0.827, 5.603], [7.997, 4.093, 10.105], [4.738, 7.385, 13.091], [9.97, 6.129, 11.045], [1.544, 5.079, 7.557], [6.196, 0.616, 5.688], [9.317, 2.224, 14.75], [3.553, 1.099, 10.132], [8.606, 5.575, 10.411], [0.556, 6.672, 5.83], [9.159, 0.286, 10.058], [1.516, 9.276, 14.332], [10.387, 0.167, 5.956], [2.803, 8.039, 6.335], [2.924, 4.26, 7.326], [8.034, 1.391, 14.229], [10.269, 0.291, 7.566], [5.508, 2.855, 20.011], [8.894, 1.289, 20.692], [6.511, 4.729, 21.763], [2.467, 6.83, 17.072], [2.236, 6.475, 22.74], [5.421, 6.481, 20.313], [1.024, 4.49, 19.235], [2.133, 6.274, 18.888], [6.318, 2.667, 17.969], [0.361, 2.482, 16.024], [5.65, 8.566, 17.438], [8.893, 8.249, 20.794], [9.921, 1.226, 22.518], [7.959, 9.884, 19.068], [2.443, 9.933, 17.085], [6.509, 1.228, 21.77], [8.707, 2.976, 22.864], [3.566, 8.227, 22.701], [7.399, 6.481, 21.145], [3.365, 1.233, 12.667], [2.972, 5.671, 13.626], [2.236, 9.972, 22.744], [4.489, 8.214, 20.854], [7.4, 2.977, 21.145], [2.249, 2.911, 18.954], [8.705, 6.471, 22.86], [10.638, 9.51, 18.71], [10.034, 2.932, 17.841], [8.272, 8.506, 16.914], [10.66, 6.751, 18.91], [9.923, 4.727, 22.505], [9.748, 8.964, 12.81], [6.978, 10.049, 17.054], [3.562, 1.224, 22.691], [0.484, 2.968, 21.802], [5.473, 4.851, 14.025], [7.399, 9.978, 21.148], [8.967, 4.776, 20.803], [2.986, 6.43, 20.86], [8.705, 9.972, 22.871], [0.484, 6.474, 21.804], [0.483, 9.972, 21.813], [6.509, 8.228, 21.772], [1.196, 4.722, 23.578], [4.474, 4.745, 20.835], [4.491, 1.171, 20.882], [3.806, 8.306, 16.81], [9.52, 4.742, 18.819], [3.577, 1.071, 15.964], [4.502, 2.518, 14.963], [9.921, 8.227, 22.514], [9.128, 8.049, 18.708], [3.564, 4.728, 22.69], [3.259, 8.269, 19.032], [3.482, 1.172, 19.085], [3.006, 9.961, 20.922], [5.285, 1.075, 17.158], [7.865, 6.49, 19.169], [2.341, 6.224, 11.822], [5.458, 9.958, 20.31], [1.196, 1.227, 23.587], [9.624, 0.925, 18.592], [10.357, 7.372, 15.487], [9.041, 5.654, 17.132], [3.571, 4.631, 18.946], [2.235, 2.974, 22.738], [1.195, 8.221, 23.585], [0.967, 1.348, 19.428], [2.082, 10.124, 19.063], [6.289, 3.872, 16.364], [7.748, 3.525, 19.137], [3.098, 2.973, 20.918], [8.341, 9.826, 11.691], [3.364, 9.023, 13.602], [1.882, 8.146, 12.148], [2.287, 2.441, 16.995], [10.587, 4.526, 15.366], [7.765, 1.401, 17.676], [8.392, 1.014, 12.693], [4.12, 9.728, 15.24], [9.656, 4.05, 13.26], [0.532, 9.222, 16.051], [6.891, 6.495, 16.656], [10.022, 1.587, 11.322], [8.784, 7.506, 13.652], [6.938, 2.686, 13.954], [4.681, 6.805, 15.571], [7.01, 2.436, 11.802]]}, "run_times": ["melt and quench of 2 cells with the learned potential PET-MAD, 64 runs (160 atoms): 2,763 to 6,867 s each on 4 vCPUs (AMD EPYC).", "r²SCAN relaxation, 128 runs (160 atoms): 96 to 1,149 s each on 16 vCPUs (AMD EPYC, Intel Xeon).", "HSE06 single point, 4 runs (160 atoms): 396 to 776 s each on 16 vCPUs (AMD EPYC, Intel Xeon)."]}